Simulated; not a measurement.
{"material": "amorphous SiO₂/largely crystalline HfO₂ with an oxide layer of 75% Li and 25% Mo", "family": "dipole layers between amorphous silica and largely crystalline hafnia", "design": {"dopant": "Mo", "codopant": "Li", "share": 75}, "added_cations_1e14_per_cm2": {"Li": 5.44, "Mo": 1.81}, "method": "Learned potentials made this structure. NEP89 quenched the two films, and PET-MAD relaxed them, and then, with every mass set to 25 u, melted the middle of the stack at 5000 K, held it at 3200 K for 4.5 ps, cooled it to 1400 K in 9 ps and then to 100 K, and relaxed it. r²SCAN at 500 eV (PAW, Γ point, dipole correction) then relaxed it for up to 12 steps, towards 0.12 eV/Å. Atoms tagged 0 stayed where the potentials put them, and those tagged 2 moved as one body. The undoped stacks' and crystalline oxides' values were calculated beforehand in the DFT code, with the same PAW files. A threshold shift is the vacuum step of a blank, which is the same stack with a layer of HfO₂, less this stack's.", "check_against_measurements": "This method missed its check: for six elements, differences between mean shifts were 0.32 V off, where 0.25 was allowed and predicting no change gives 0.44. That supports a large change's direction, and not its size. The other quantities are unchecked. No measured shift was compared for Li. No measured shift was compared for Mo.", "limits": "There is no silicon channel, gate metal or fixed charge, and the layer was put at the interface by hand. The potentials have no explicit long-range electrostatics. PET-MAD's energies favour large dipoles more than r²SCAN's do, so it probably exaggerates differences between layers. The slab's free faces can set its gap. The melt's height is fixed by an assumed volume for each oxide, which the added thickness mostly repeats.", "note": "This is one small glass. Its step scatters from glass to glass by 0.6 to 1.2 V, depending on the layer, so only the mean of many is a prediction. A state's shares are as the DFT code divides it among the atoms, and another division would give other shares.", "zero_of_the_shifts": "The blank only adds HfO₂ to HfO₂, which should shift nothing, yet its vacuum step lies 0.26 ± 0.05 V from that of the stack with no layer, for an unknown cause. So the zero of these shifts is unsure by about that much, and those from the blank were mostly more negative than the measured ones.", "threshold_shift_of_all_cells_V": {"mean": -0.818, "standard_error": 0.082, "cells": 128, "mean_from_the_stack_with_no_layer": -0.553}, "r2SCAN": {"vacuum_step_hafnia_less_silica_eV": -0.766, "slab_gap_eV": 2.628, "highest_filled_state_shares": {"O": 0.93, "Si": 0.05, "Hf": 0.0, "Li": 0.02, "Mo": 0.0}, "lowest_empty_state_shares": {"O": 0.39, "Si": 0.01, "Hf": 0.01, "Li": 0.01, "Mo": 0.58}, "threshold_shift_V": -0.652, "largest_force_left_eV_per_angstrom": 0.094, "dopants": {"Li": {"effective_coordination_number": 3.17, "oxygen_bond_angstrom": 1.941, "share_of_its_oxygens_on_Si": 0.5, "share_of_its_oxygens_on_Hf": 0.44}, "Mo": {"effective_coordination_number": 4.37, "oxygen_bond_angstrom": 1.823, "share_of_its_oxygens_on_Si": 0.3, "share_of_its_oxygens_on_Hf": 0.4}}, "Si_O_Si_bridges": 43, "oxygens_on_one_Si": 10, "O_O_bonds": 0}, "structure_from_the_learned_potentials": {"cell_angstrom": [10.5, 10.5, 29.0], "elements": "O O O O O O Si O O O O O Si Si O O Si O O Si O O Si Si O O O Si O Si Si O O O O O Si O O O Si O O Si Si Si O Si Si Si Si Si O O Si Si O O O O O Si O O Si O O O O O O O Hf O Hf Hf O Hf Hf Hf O Hf O O O O O O O Hf Hf O Hf Hf O O O O Hf O O O Hf O O O O Hf O O O O O Hf O O O Hf Hf Hf O Hf O O O Hf Hf O O O O O O O O O O Hf Hf O O O Hf O O O Li Mo O O O Mo Li O O O Li Li Li O Li", "tags": "11011101000011110100001111110101011001101010001011111001111110011000000121112121222212212121211121221121211211122111211112222122112212222121112211111111111111111", "positions_angstrom": [[7.018, 3.045, 11.765], [6.294, 4.208, 18.111], [5.738, 10.232, 6.606], [3.147, 1.249, 13.498], [3.502, 5.646, 14.136], [6.872, 0.515, 11.368], [6.43, 6.566, 7.835], [0.172, 8.659, 11.82], [1.25, 0.537, 7.719], [0.655, 1.933, 5.599], [3.642, 8.702, 7.044], [6.142, 5.999, 9.356], [3.129, 1.597, 15.104], [5.228, 7.127, 10.341], [10.041, 1.369, 9.421], [3.475, 0.091, 11.105], [0.728, 7.141, 8.236], [2.291, 1.924, 9.708], [9.621, 7.134, 5.689], [8.644, 1.46, 8.574], [10.139, 5.967, 7.993], [3.02, 0.403, 5.926], [3.843, 5.43, 12.54], [1.059, 5.716, 12.803], [6.387, 7.413, 14.252], [10.436, 9.46, 14.246], [8.807, 7.503, 10.275], [2.398, 4.679, 14.924], [0.461, 9.756, 5.494], [6.597, 0.011, 12.908], [0.999, 1.764, 8.756], [4.568, 6.598, 11.728], [2.16, 6.698, 7.583], [0.951, 7.307, 9.806], [5.004, 2.052, 10.23], [4.944, 6.432, 7.12], [1.363, 0.512, 6.103], [7.561, 2.305, 9.427], [9.538, 2.519, 14.127], [7.773, 0.113, 8.348], [3.713, 1.114, 9.882], [8.379, 9.39, 6.177], [4.88, 4.192, 12.548], [7.14, 9.61, 7.234], [4.124, 10.233, 6.984], [3.674, 7.267, 7.755], [10.33, 5.974, 11.794], [10.28, 2.947, 6.584], [10.24, 7.38, 10.896], [8.885, 9.587, 14.706], [0.944, 8.671, 13.236], [6.571, 1.976, 10.67], [7.172, 5.64, 12.153], [0.056, 8.493, 7.64], [9.87, 8.713, 6.187], [3.545, 10.393, 12.714], [8.48, 8.376, 15.68], [7.847, 9.565, 13.393], [1.82, 1.043, 15.895], [1.195, 7.121, 13.654], [2.36, 5.301, 11.889], [9.252, 5.818, 6.637], [8.962, 2.128, 7.122], [6.17, 8.292, 10.793], [6.513, 4.312, 12.633], [9.746, 4.379, 5.993], [3.961, 7.389, 9.35], [6.796, 8.162, 7.898], [7.65, 5.815, 7.042], [4.055, 0.388, 8.477], [0.745, 3.134, 7.899], [2.438, 9.3, 13.171], [5.122, 6.717, 21.976], [1.535, 4.178, 19.664], [4.959, 0.12, 17.39], [8.77, 5.732, 18.124], [5.121, 2.833, 23.449], [6.815, 8.36, 19.473], [3.372, 4.129, 23.079], [1.66, 0.408, 17.936], [1.622, 2.834, 23.452], [6.873, 9.38, 23.077], [10.372, 0.35, 21.691], [6.872, 2.879, 21.495], [5.156, 9.486, 19.264], [5.124, 8.085, 23.447], [5.122, 0.026, 23.501], [3.474, 1.497, 18.036], [3.37, 2.878, 21.494], [1.632, 5.633, 18.218], [3.372, 9.38, 23.077], [1.624, 9.508, 19.547], [6.87, 4.129, 23.079], [10.337, 3.1, 19.306], [3.192, 9.549, 17.535], [3.028, 3.229, 15.189], [3.372, 0.351, 21.688], [6.766, 1.07, 17.971], [8.62, 6.716, 21.977], [10.375, 8.13, 21.491], [1.623, 6.988, 19.842], [8.71, 1.624, 19.695], [10.372, 9.377, 23.078], [10.413, 1.789, 17.697], [3.373, 5.602, 21.69], [6.975, 3.904, 14.206], [5.122, 2.124, 19.932], [1.622, 6.715, 21.975], [10.405, 4.486, 17.77], [2.067, 5.505, 16.23], [6.737, 1.273, 13.93], [8.622, 8.084, 23.448], [8.622, 0.026, 23.506], [6.93, 2.736, 19.286], [5.319, 6.15, 16.223], [3.329, 6.985, 17.909], [10.373, 2.877, 21.497], [8.815, 0.506, 17.805], [10.373, 8.386, 19.311], [3.24, 2.872, 19.431], [1.06, 4.567, 13.963], [5.123, 1.466, 21.977], [3.373, 8.129, 21.492], [1.622, 5.275, 23.502], [5.122, 5.275, 23.504], [5.056, 5.797, 18.17], [1.622, 1.466, 21.979], [8.623, 2.835, 23.452], [8.444, 9.466, 19.127], [8.54, 4.158, 19.439], [8.618, 5.275, 23.505], [6.87, 5.602, 21.69], [6.014, 8.93, 16.596], [6.876, 8.13, 21.492], [1.622, 8.084, 23.446], [6.874, 0.354, 21.689], [1.623, 0.025, 23.505], [3.314, 8.4, 19.317], [10.371, 4.129, 23.081], [6.924, 6.962, 18.076], [5.097, 6.938, 19.886], [8.691, 6.987, 19.864], [8.624, 1.467, 21.98], [10.37, 5.602, 21.691], [3.565, 4.474, 18.318], [4.522, 1.01, 15.677], [6.888, 7.45, 12.403], [6.828, 7.385, 15.895], [5.088, 9.945, 13.065], [10.434, 9.745, 17.696], [10.418, 6.959, 17.921], [7.965, 2.399, 14.768], [7.673, 8.928, 10.064], [8.039, 2.837, 16.444], [7.977, 5.883, 16.195], [8.659, 0.45, 15.618], [7.888, 5.895, 10.495], [3.49, 6.895, 15.881], [6.584, 4.534, 16.058], [1.536, 1.654, 19.75], [0.321, 2.211, 15.796]]}, "structure_after_r2SCAN": {"cell_angstrom": [10.5, 10.5, 29.0], "elements": "O O O O O O Si O O O O O Si Si O O Si O O Si O O Si Si O O O Si O Si Si O O O O O Si O O O Si O O Si Si Si O Si Si Si Si Si O O Si Si O O O O O Si O O Si O O O O O O O Hf O Hf Hf O Hf Hf Hf O Hf O O O O O O O Hf Hf O Hf Hf O O O O Hf O O O Hf O O O O Hf O O O O O Hf O O O Hf Hf Hf O Hf O O O Hf Hf O O O O O O O O O O Hf Hf O O O Hf O O O Li Mo O O O Mo Li O O O Li Li Li O Li", "tags": "11011101000011110100001111110101011001101010001011111001111110011000000121112121222212212121211121221121211211122111211112222122112212222121112211111111111111111", "positions_angstrom": [[6.984, 3.1, 11.753], [6.203, 4.297, 18.15], [5.738, 10.232, 6.606], [3.103, 1.294, 13.513], [3.44, 5.662, 14.153], [6.848, 0.551, 11.391], [6.43, 6.566, 7.835], [0.149, 8.71, 11.812], [1.25, 0.537, 7.719], [0.655, 1.933, 5.599], [3.642, 8.702, 7.044], [6.142, 5.999, 9.356], [3.062, 1.631, 15.124], [5.211, 7.11, 10.355], [10.041, 1.365, 9.416], [3.474, 0.132, 11.116], [0.728, 7.141, 8.236], [2.297, 1.937, 9.693], [9.621, 7.134, 5.689], [8.644, 1.46, 8.574], [10.139, 5.967, 7.993], [3.02, 0.403, 5.926], [3.786, 5.43, 12.559], [1.01, 5.764, 12.824], [6.319, 7.516, 14.295], [10.383, 9.494, 14.254], [8.794, 7.549, 10.262], [2.322, 4.72, 14.958], [0.461, 9.756, 5.494], [6.563, 0.067, 12.938], [0.999, 1.764, 8.756], [4.506, 6.584, 11.722], [2.16, 6.698, 7.583], [0.937, 7.322, 9.807], [5.003, 2.078, 10.208], [4.944, 6.432, 7.12], [1.363, 0.512, 6.103], [7.568, 2.306, 9.433], [9.504, 2.57, 14.186], [7.773, 0.113, 8.348], [3.716, 1.13, 9.876], [8.379, 9.39, 6.177], [4.834, 4.199, 12.568], [7.14, 9.61, 7.234], [4.124, 10.233, 6.984], [3.674, 7.267, 7.755], [10.289, 6.032, 11.805], [10.28, 2.947, 6.584], [10.224, 7.427, 10.894], [8.838, 9.638, 14.743], [0.904, 8.728, 13.237], [6.563, 2.004, 10.673], [7.106, 5.689, 12.17], [0.056, 8.493, 7.64], [9.87, 8.713, 6.187], [3.514, 10.443, 12.727], [8.423, 8.439, 15.725], [7.814, 9.619, 13.419], [1.764, 1.049, 15.909], [1.169, 7.179, 13.646], [2.3, 5.295, 11.916], [9.252, 5.818, 6.637], [8.962, 2.128, 7.122], [6.14, 8.283, 10.819], [6.467, 4.346, 12.646], [9.746, 4.379, 5.993], [3.961, 7.389, 9.35], [6.796, 8.162, 7.898], [7.65, 5.815, 7.042], [4.055, 0.388, 8.477], [0.745, 3.134, 7.899], [2.397, 9.354, 13.165], [5.032, 6.84, 22.021], [1.444, 4.274, 19.704], [4.884, 0.212, 17.441], [8.688, 5.827, 18.172], [5.031, 2.956, 23.494], [6.731, 8.461, 19.514], [3.281, 4.252, 23.124], [1.585, 0.49, 17.987], [1.532, 2.957, 23.497], [6.783, 9.503, 23.122], [10.282, 0.474, 21.736], [6.781, 3.003, 21.54], [5.075, 9.588, 19.318], [5.034, 8.208, 23.492], [5.031, 0.149, 23.546], [3.384, 1.603, 18.069], [3.28, 3.002, 21.54], [1.554, 5.718, 18.26], [3.282, 9.503, 23.122], [1.543, 9.601, 19.588], [6.779, 4.252, 23.124], [10.25, 3.193, 19.337], [3.129, 9.646, 17.598], [2.928, 3.261, 15.216], [3.282, 0.475, 21.732], [6.687, 1.156, 18.014], [8.53, 6.839, 22.022], [10.285, 8.253, 21.536], [1.548, 7.086, 19.881], [8.632, 1.724, 19.724], [10.282, 9.5, 23.123], [10.341, 1.883, 17.712], [3.283, 5.725, 21.735], [6.942, 3.964, 14.209], [5.034, 2.216, 19.972], [1.531, 6.839, 22.02], [10.322, 4.588, 17.816], [2.017, 5.544, 16.27], [6.702, 1.337, 13.943], [8.532, 8.208, 23.493], [8.531, 0.149, 23.551], [6.84, 2.824, 19.319], [5.244, 6.242, 16.261], [3.252, 7.085, 17.927], [10.282, 3.0, 21.542], [8.741, 0.6, 17.841], [10.285, 8.483, 19.353], [3.153, 2.965, 19.477], [0.981, 4.638, 14.0], [5.033, 1.589, 22.022], [3.283, 8.252, 21.538], [1.531, 5.398, 23.547], [5.031, 5.399, 23.549], [4.977, 5.895, 18.207], [1.531, 1.589, 22.024], [8.533, 2.958, 23.497], [8.356, 9.563, 19.16], [8.451, 4.25, 19.465], [8.528, 5.398, 23.55], [6.78, 5.725, 21.734], [5.951, 9.023, 16.659], [6.785, 8.253, 21.537], [1.531, 8.207, 23.491], [6.784, 0.477, 21.734], [1.532, 0.148, 23.55], [3.236, 8.487, 19.358], [10.28, 4.253, 23.126], [6.84, 7.056, 18.121], [5.009, 7.038, 19.926], [8.601, 7.091, 19.906], [8.534, 1.59, 22.025], [10.279, 5.725, 21.736], [3.488, 4.582, 18.401], [4.459, 1.077, 15.712], [6.829, 7.49, 12.461], [6.75, 7.474, 15.939], [5.054, 9.995, 13.09], [10.353, 9.838, 17.748], [10.335, 7.058, 17.969], [7.921, 2.46, 14.803], [7.635, 8.963, 10.108], [7.937, 2.888, 16.482], [7.895, 5.968, 16.246], [8.614, 0.507, 15.64], [7.866, 5.951, 10.535], [3.406, 6.943, 15.919], [6.523, 4.61, 16.093], [1.446, 1.755, 19.791], [0.251, 2.186, 15.781]]}, "run_times": ["melt and quench of 2 cells with the learned potential PET-MAD, 64 runs (161 atoms): 2,026 to 5,312 s each on 4 vCPUs (AMD EPYC, Intel Xeon).", "r²SCAN relaxation, 128 runs (161 atoms): 101 to 1,311 s each on 16 vCPUs (AMD EPYC, Intel Xeon).", "HSE06 single point, 4 runs (161 atoms): 416 to 1,036 s each on 16 vCPUs (AMD EPYC, Intel Xeon)."]}